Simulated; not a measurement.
{"material": "amorphous SiO₂/largely crystalline HfO₂ with an oxide layer of 50% Ra and 50% Zr", "family": "dipole layers between amorphous silica and largely crystalline hafnia", "design": {"dopant": "Zr", "codopant": "Ra", "share": 50}, "added_cations_1e14_per_cm2": {"Ra": 3.63, "Zr": 3.63}, "method": "Learned potentials made this structure. NEP89 quenched the two films, and PET-MAD relaxed them, and then, with every mass set to 25 u, melted the middle of the stack at 5000 K, held it at 3200 K for 4.5 ps, cooled it to 1400 K in 9 ps and then to 100 K, and relaxed it. r²SCAN at 500 eV (PAW, Γ point, dipole correction) then relaxed it for up to 12 steps, towards 0.12 eV/Å. Atoms tagged 0 stayed where the potentials put them, and those tagged 2 moved as one body. The undoped stacks' and crystalline oxides' values were calculated beforehand in the DFT code, with the same PAW files. A threshold shift is the vacuum step of a blank, which is the same stack with a layer of HfO₂, less this stack's.", "check_against_measurements": "This method missed its check: for six elements, differences between mean shifts were 0.32 V off, where 0.25 was allowed and predicting no change gives 0.44. That supports a large change's direction, and not its size. The other quantities are unchecked. No measured shift was compared for Ra. No measured shift was compared for Zr.", "limits": "There is no silicon channel, gate metal or fixed charge, and the layer was put at the interface by hand. The potentials have no explicit long-range electrostatics. PET-MAD's energies favour large dipoles more than r²SCAN's do, so it probably exaggerates differences between layers. The slab's free faces can set its gap. The melt's height is fixed by an assumed volume for each oxide, which the added thickness mostly repeats.", "note": "This is one small glass. Its step scatters from glass to glass by 0.6 to 1.2 V, depending on the layer, so only the mean of many is a prediction. A state's shares are as the DFT code divides it among the atoms, and another division would give other shares.", "zero_of_the_shifts": "The blank only adds HfO₂ to HfO₂, which should shift nothing, yet its vacuum step lies 0.26 ± 0.05 V from that of the stack with no layer, for an unknown cause. So the zero of these shifts is unsure by about that much, and those from the blank were mostly more negative than the measured ones.", "threshold_shift_of_all_cells_V": {"mean": -0.737, "standard_error": 0.071, "cells": 128, "mean_from_the_stack_with_no_layer": -0.472}, "r2SCAN": {"vacuum_step_hafnia_less_silica_eV": -0.867, "slab_gap_eV": 3.833, "highest_filled_state_shares": {"O": 0.95, "Si": 0.0, "Hf": 0.04, "Zr": 0.0, "Ra": 0.01}, "lowest_empty_state_shares": {"O": 0.39, "Si": 0.0, "Hf": 0.26, "Zr": 0.33, "Ra": 0.02}, "threshold_shift_V": -1.039, "largest_force_left_eV_per_angstrom": 0.091, "dopants": {"Ra": {"effective_coordination_number": 6.63, "oxygen_bond_angstrom": 2.87, "share_of_its_oxygens_on_Si": 0.11, "share_of_its_oxygens_on_Hf": 0.93}, "Zr": {"effective_coordination_number": 5.14, "oxygen_bond_angstrom": 2.072, "share_of_its_oxygens_on_Si": 0.15, "share_of_its_oxygens_on_Hf": 0.9}}, "Si_O_Si_bridges": 45, "oxygens_on_one_Si": 6, "O_O_bonds": 0}, "structure_from_the_learned_potentials": {"cell_angstrom": [10.5, 10.5, 30.0], "elements": "O O O O O Si O Si O O O O Si O Si O Si O Si O O O O Si O Si Si Si O Si O O O Si O Si Si O Si Si O O Si O O Si O Si O O O O O O O Si Si O O O O Si O O O O O O Si O O Si O Hf O O O O Hf Hf O O Hf O O Hf O O Hf O Hf O O O O O Hf O Hf O O O O O O O Hf O O O Hf Hf Hf O O Hf O Hf Hf O O O Hf Hf Hf O O O O O O Hf Hf Hf O O Hf O O O O O O Hf Zr Ra O O Ra O O Zr O O O O Zr O Ra Ra O Zr O O", "tags": "00010111010101100110000000010110111000000010110111001100010111111011110112222121121122112121222212112222122121122112121222111122211211121111121211111111111111111111", "positions_angstrom": [[1.98, 3.914, 8.14], [7.871, 2.614, 8.258], [5.545, 5.747, 6.762], [4.615, 7.777, 10.384], [4.013, 0.08, 6.181], [2.681, 3.591, 12.151], [5.702, 4.055, 11.112], [1.265, 5.857, 11.503], [9.98, 6.447, 5.38], [8.325, 5.172, 12.599], [4.756, 4.007, 8.529], [4.81, 0.714, 12.705], [0.583, 4.335, 8.869], [6.666, 9.379, 10.358], [4.1, 7.428, 11.897], [0.914, 9.46, 9.119], [7.845, 2.907, 6.643], [1.064, 5.306, 10.03], [1.843, 0.151, 9.709], [8.814, 4.104, 6.121], [8.344, 1.584, 5.807], [6.611, 7.559, 8.439], [1.002, 4.284, 5.726], [5.262, 9.753, 6.798], [1.362, 9.98, 6.605], [8.335, 0.04, 6.329], [10.143, 5.045, 6.22], [9.738, 0.825, 11.289], [5.351, 8.254, 6.174], [7.681, 4.883, 14.008], [9.851, 1.036, 12.884], [2.798, 0.661, 8.433], [8.072, 7.273, 10.971], [7.868, 8.886, 11.306], [1.743, 0.46, 14.498], [9.176, 7.733, 6.018], [5.084, 4.227, 6.96], [10.095, 8.07, 7.315], [2.203, 3.553, 6.552], [0.196, 9.522, 7.67], [6.27, 3.27, 6.392], [4.989, 9.603, 8.385], [3.785, 1.048, 11.533], [9.394, 0.018, 7.585], [8.657, 1.959, 10.746], [4.586, 3.483, 10.038], [2.123, 1.965, 6.247], [5.214, 4.601, 12.573], [9.139, 9.829, 10.997], [4.513, 1.888, 10.318], [6.756, 10.362, 6.669], [8.835, 9.25, 5.4], [5.02, 6.186, 12.452], [7.369, 9.019, 12.861], [10.26, 2.956, 9.042], [2.582, 0.539, 6.834], [6.294, 7.138, 6.891], [2.971, 10.314, 10.843], [7.734, 7.048, 6.21], [3.868, 3.944, 13.194], [8.663, 4.66, 10.139], [8.845, 5.876, 11.246], [6.253, 4.097, 13.731], [2.504, 6.881, 11.801], [0.673, 0.99, 10.508], [10.331, 5.324, 7.823], [3.204, 4.077, 10.685], [10.296, 6.452, 11.775], [8.74, 3.063, 9.575], [9.658, 6.894, 15.649], [3.7, 4.014, 6.143], [5.685, 8.542, 9.397], [9.929, 4.567, 19.827], [1.918, 7.24, 23.092], [5.416, 0.557, 24.62], [0.168, 0.871, 22.794], [5.414, 3.364, 24.558], [6.21, 0.036, 17.905], [8.919, 1.99, 23.087], [9.418, 7.958, 17.333], [7.514, 7.289, 17.598], [1.916, 0.558, 24.615], [4.345, 10.04, 17.83], [2.671, 5.896, 18.375], [5.419, 8.618, 24.566], [5.419, 7.241, 23.097], [2.207, 7.153, 20.791], [6.057, 4.782, 16.82], [3.669, 9.906, 24.192], [7.63, 2.442, 17.359], [0.169, 9.908, 24.19], [1.955, 4.064, 20.301], [3.667, 0.872, 22.8], [8.918, 5.805, 24.617], [5.413, 5.804, 24.62], [7.172, 8.649, 22.615], [0.548, 0.156, 17.969], [0.167, 6.124, 22.798], [0.165, 2.823, 20.446], [6.325, 8.455, 15.219], [1.916, 5.804, 24.613], [3.667, 6.124, 22.797], [1.914, 3.365, 24.553], [7.167, 6.125, 22.805], [4.293, 10.343, 15.682], [3.661, 3.394, 22.603], [0.165, 4.654, 24.182], [1.965, 1.664, 21.037], [0.167, 8.645, 22.612], [5.431, 6.712, 20.77], [1.146, 5.822, 19.722], [3.664, 4.654, 24.184], [5.416, 1.99, 23.091], [6.768, 1.019, 15.15], [1.353, 9.809, 19.61], [7.169, 9.907, 24.196], [5.468, 2.236, 21.034], [1.916, 1.989, 23.084], [6.538, 3.02, 15.828], [1.921, 8.616, 24.561], [8.916, 3.366, 24.556], [0.162, 3.395, 22.599], [2.81, 10.236, 20.756], [10.333, 0.047, 14.52], [3.812, 4.467, 17.031], [3.793, 0.956, 19.452], [7.166, 3.398, 22.605], [7.168, 0.875, 22.806], [8.919, 8.617, 24.569], [4.44, 3.951, 18.915], [4.054, 6.056, 15.885], [7.166, 4.655, 24.189], [8.428, 7.99, 14.392], [3.69, 2.824, 20.344], [2.498, 0.574, 17.317], [8.922, 0.558, 24.617], [5.949, 6.861, 16.405], [0.259, 2.032, 18.656], [9.923, 1.143, 16.244], [0.605, 9.106, 16.661], [10.411, 6.804, 18.518], [3.676, 8.648, 22.61], [4.196, 9.132, 19.814], [8.919, 7.244, 23.098], [5.525, 9.922, 14.103], [7.287, 10.286, 20.347], [8.922, 1.974, 20.972], [7.248, 6.267, 14.684], [2.007, 7.612, 14.971], [4.632, 7.977, 17.676], [4.585, 2.692, 16.079], [2.878, 1.56, 15.675], [2.182, 3.424, 16.302], [8.335, 3.824, 14.999], [2.579, 1.999, 12.178], [9.073, 9.901, 18.294], [3.986, 7.142, 19.6], [10.172, 8.728, 13.691], [10.116, 4.021, 16.904], [7.082, 4.384, 20.066], [4.213, 8.541, 13.056], [7.915, 0.498, 16.819], [1.424, 4.544, 12.497], [8.667, 9.477, 15.64]]}, "structure_after_r2SCAN": {"cell_angstrom": [10.5, 10.5, 30.0], "elements": "O O O O O Si O Si O O O O Si O Si O Si O Si O O O O Si O Si Si Si O Si O O O Si O Si Si O Si Si O O Si O O Si O Si O O O O O O O Si Si O O O O Si O O O O O O Si O O Si O Hf O O O O Hf Hf O O Hf O O Hf O O Hf O Hf O O O O O Hf O Hf O O O O O O O Hf O O O Hf Hf Hf O O Hf O Hf Hf O O O Hf Hf Hf O O O O O O Hf Hf Hf O O Hf O O O O O O Hf Zr Ra O O Ra O O Zr O O O O Zr O Ra Ra O Zr O O", "tags": "00010111010101100110000000010110111000000010110111001100010111111011110112222121121122112121222212112222122121122112121222111122211211121111121211111111111111111111", "positions_angstrom": [[1.98, 3.914, 8.14], [7.871, 2.614, 8.258], [5.545, 5.747, 6.762], [4.606, 7.743, 10.322], [4.013, 0.08, 6.181], [2.711, 3.569, 12.148], [5.733, 3.988, 11.052], [1.31, 5.833, 11.491], [9.98, 6.447, 5.38], [8.454, 5.127, 12.551], [4.756, 4.007, 8.529], [4.836, 0.654, 12.736], [0.583, 4.335, 8.869], [6.67, 9.355, 10.362], [4.172, 7.371, 11.852], [0.914, 9.46, 9.119], [7.845, 2.907, 6.643], [1.114, 5.297, 10.008], [1.854, 0.145, 9.717], [8.814, 4.104, 6.121], [8.344, 1.584, 5.807], [6.611, 7.559, 8.439], [1.002, 4.284, 5.726], [5.262, 9.753, 6.798], [1.362, 9.98, 6.605], [8.335, 0.04, 6.329], [10.143, 5.045, 6.22], [9.765, 0.807, 11.285], [5.351, 8.254, 6.174], [7.774, 4.738, 13.925], [9.913, 0.936, 12.879], [2.798, 0.661, 8.433], [8.115, 7.258, 10.925], [7.916, 8.871, 11.265], [1.882, 0.265, 14.406], [9.176, 7.733, 6.018], [5.084, 4.227, 6.96], [10.095, 8.07, 7.315], [2.203, 3.553, 6.552], [0.196, 9.522, 7.67], [6.27, 3.27, 6.392], [4.989, 9.603, 8.385], [3.809, 1.001, 11.568], [9.394, 0.018, 7.585], [8.685, 1.961, 10.764], [4.59, 3.423, 10.021], [2.123, 1.965, 6.247], [5.281, 4.557, 12.517], [9.159, 9.831, 10.908], [4.519, 1.83, 10.322], [6.756, 10.362, 6.669], [8.835, 9.25, 5.4], [5.142, 6.144, 12.347], [7.48, 8.978, 12.827], [10.26, 2.956, 9.042], [2.582, 0.539, 6.834], [6.294, 7.138, 6.891], [2.971, 10.293, 10.852], [7.734, 7.048, 6.21], [3.906, 3.986, 13.153], [8.671, 4.66, 10.088], [8.896, 5.867, 11.197], [6.343, 3.993, 13.613], [2.577, 6.812, 11.808], [0.694, 1.008, 10.493], [10.331, 5.324, 7.823], [3.212, 4.014, 10.662], [10.345, 6.46, 11.698], [8.744, 3.052, 9.58], [9.824, 6.701, 15.489], [3.7, 4.014, 6.143], [5.686, 8.537, 9.393], [10.145, 4.33, 19.766], [2.131, 6.875, 23.026], [5.629, 0.192, 24.554], [0.381, 0.505, 22.727], [5.628, 2.999, 24.492], [6.371, -0.155, 17.86], [9.132, 1.624, 23.021], [9.641, 7.713, 17.198], [7.723, 7.094, 17.452], [2.129, 0.192, 24.549], [4.522, 9.821, 17.775], [2.957, 5.609, 18.342], [5.632, 8.252, 24.5], [5.632, 6.876, 23.03], [2.394, 6.864, 20.723], [6.202, 4.585, 16.759], [3.882, 9.54, 24.125], [7.805, 2.243, 17.307], [0.383, 9.542, 24.123], [2.17, 3.794, 20.25], [3.88, 0.506, 22.734], [9.131, 5.439, 24.551], [5.626, 5.438, 24.553], [7.385, 8.284, 22.548], [0.718, -0.046, 17.861], [0.381, 5.758, 22.732], [0.362, 2.581, 20.372], [6.405, 8.275, 15.125], [2.129, 5.438, 24.547], [3.88, 5.759, 22.731], [2.127, 2.999, 24.486], [7.38, 5.76, 22.738], [4.468, 10.144, 15.639], [3.874, 3.028, 22.536], [0.378, 4.288, 24.116], [2.136, 1.352, 20.969], [0.38, 8.279, 22.545], [5.61, 6.391, 20.715], [1.371, 5.545, 19.607], [3.877, 4.289, 24.118], [5.63, 1.624, 23.024], [6.952, 0.839, 15.092], [1.518, 9.504, 19.465], [7.382, 9.542, 24.13], [5.638, 1.86, 20.96], [2.13, 1.624, 23.018], [6.735, 2.833, 15.782], [2.134, 8.25, 24.495], [9.129, 3.0, 24.49], [0.376, 3.03, 22.533], [2.934, 9.931, 20.653], [10.474, -0.136, 14.469], [4.004, 4.237, 16.935], [3.894, 0.667, 19.35], [7.379, 3.033, 22.538], [7.381, 0.509, 22.74], [9.132, 8.251, 24.503], [4.63, 3.557, 18.792], [4.21, 5.859, 15.805], [7.379, 4.289, 24.122], [8.591, 7.811, 14.29], [3.879, 2.506, 20.254], [2.659, 0.346, 17.207], [9.136, 0.193, 24.551], [6.101, 6.677, 16.325], [0.484, 1.804, 18.58], [10.054, 0.95, 16.187], [0.73, 8.956, 16.472], [10.709, 6.515, 18.292], [3.889, 8.282, 22.544], [4.406, 8.892, 19.788], [9.132, 6.878, 23.031], [5.717, 9.82, 14.06], [7.447, 9.962, 20.296], [9.153, 1.677, 20.906], [7.365, 6.109, 14.629], [2.298, 7.59, 14.866], [4.81, 7.77, 17.621], [4.775, 2.502, 15.906], [3.071, 1.345, 15.57], [2.372, 3.181, 16.237], [8.442, 3.654, 14.873], [2.625, 1.977, 12.22], [9.26, 9.662, 18.195], [4.2, 6.899, 19.554], [10.282, 8.601, 13.559], [10.304, 3.774, 16.784], [7.272, 3.925, 19.948], [4.316, 8.481, 12.991], [8.087, 0.275, 16.788], [1.431, 4.504, 12.47], [8.776, 9.27, 15.55]]}, "run_times": ["melt and quench of 2 cells with the learned potential PET-MAD, 64 runs (164 atoms): 1,951 to 5,797 s each on 4 vCPUs (AMD EPYC, Intel Xeon).", "r²SCAN relaxation, 128 runs (164 atoms): 260 to 1,866 s each on 16 vCPUs (AMD EPYC, Intel Xeon).", "HSE06 single point, 4 runs (164 atoms): 632 to 1,075 s each on 16 vCPUs (AMD EPYC, Intel Xeon)."]}